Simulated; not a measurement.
{"formula": "W2Ir9Pd", "space_group": "P4/mmm", "property": "orbital make-up of the electronic states", "method": {"name": "r²SCAN, with Löwdin's projections of the states", "program": "our DFT code", "known_error": "In our tests on 61 crystals, our DFT code and VASP agreed within 0.05 eV on a centre and 1 point on a share nine times in ten, but another choice of orbitals often changes a share by 10 to 60% of itself, and typically moves a centre by 0.1 eV, or by 0.3 for an early metal's d and 0.7 for a metal's p."}, "notes": ["Our DFT code projects the states on free atoms' orbitals, made orthogonal by Löwdin's method, and our own script averages over energy, so counts and shares are approximate.", "A shell's centre is the mean energy of the middle 80% of its filled states, over all its element's atoms, and its marks are the means around their 10% and 90% points. Its count includes its share of the bonds, so a formally empty shell has one too.", "Energies are from the Fermi level, and states are counted down to −12 eV, or −17 for W 5d. A shell may have gaps between its marks, so its centre is a mean and needn't be a level. Weight in a distant band can pull a mark far out, and the centre too.", "Densities of states are of both spins, and are converged to about 5%, except beside narrow peaks and in dips. Those at the Fermi level are averaged over about 0.1 eV, so beside a steep edge they take in its tail.", "The rest of the states lies in shells that aren't named, such as most elements' outer s, or in no orbital, as between the atoms. Most metals' empty p shells aren't projected on, so their neighbours' counts and shares take in part of that weight.", "These states are calculated without spin–orbit coupling, which would split Ir 5d and W 5d."], "structure": {"cell": {"a": 3.872, "c": 11.573}, "sites": [["W", "2g", 0, 0, 0.3268], ["Ir", "1c", 0.5, 0.5, 0], ["Ir", "2e", 0, 0.5, 0.5], ["Ir", "2h", 0.5, 0.5, 0.3352], ["Ir", "4i", 0, 0.5, 0.1724], ["Pd", "1a", 0, 0, 0]], "relaxed_in": "r²SCAN", "starting_structure": "a calculated one from the Alexandria database"}, "values": {"filled_shells": {"W 5d": {"electrons_per_atom": 4.8, "centre_eV": -4.05, "lower_mark_eV": -7.0, "upper_mark_eV": -1.1}, "Ir 5d": {"electrons_per_atom": 7.8, "centre_eV": -3.75, "lower_mark_eV": -6.6, "upper_mark_eV": -1.0}, "Pd 4d": {"electrons_per_atom": 9.2, "centre_eV": -3.44, "lower_mark_eV": -6.0, "upper_mark_eV": -0.9}}, "states_at_the_fermi_level_per_eV_per_atom": 0.56, "mean_states_per_eV_per_atom_in_ranges_from_the_fermi_level": {"−1.5 to 0 eV": 0.88, "−0.3 to 0 eV": 0.65, "0 to 0.3 eV": 0.56, "0 to 1.5 eV": 0.75}, "shares_at_the_fermi_level_percent": {"Ir 5d": 73, "W 5d": 9, "Pd 4d": 9, "the rest": 9}, "states_at_the_fermi_level_per_eV_per_atom_of_its_element": {"W 5d": 0.3, "Ir 5d": 0.55, "Pd 4d": 0.59}}, "ground_state": {"method": "r²SCAN", "program": "our DFT code", "energy_above_hull_meV_per_atom": 26, "magnetic_order": "none"}, "notes_on_the_results": {"notes": ["Within 1.5 eV of the Fermi level the density of states, per eV and atom and averaged over about 0.1 eV, is highest (1.11) at the lower end of that range. Within 1.5 eV of the Fermi level it is lowest (0.51) at +0.45 eV."]}, "run_times": {"this_property": ["Our DFT code, r²SCAN single point with density of states (12 atoms, 243 k-points, 1,734-point k-mesh for the density of states): 18 s on 16 vCPUs (AMD EPYC)."]}}